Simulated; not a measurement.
{"material": "amorphous Si₅₉Y₃₅Ge₆ oxide", "family": "silicate glasses and oxynitrides", "design": {"base": "Si", "second": "Y", "second_percent": 35, "third": "Ge", "third_percent": 6, "fourth": null, "fourth_percent": 0, "nitrogen": 0}, "nominal_atomic_percent": {"Ge": 2.12, "O": 64.6, "Si": 20.88, "Y": 12.39}, "method": "One cell of this glass, which learned potentials quenched from the melt and DFT then relaxed. One cell's values scatter about the glass's. Springs kept the hot anions from pairing. So fast a quench leaves more disorder than a real glass has, and the composition may really crystallise or unmix. VASP then calculated the cells in r²SCAN+rVV10 at one k-point, without spin. A cell counts as relaxed if no force is over 0.15 eV/Å. A learned potential proposes how the ions follow a strain or a field, and directions in which it slides are pinned. That can leave one cell's modulus a fifth too high. The moduli are Voigt's averages, an upper bound. Neighbours are counted within 1.32 times the cation's usual distance to its three nearest anions, and their means are over the cations. The mean bond length averages each kind of bond's median. The formation energy is from the elements' crystals and molecules, whose runs had their own cutoff and k-meshes, with no correction. The electrons' responses are plain r²SCAN's. The spectrum is of independent electrons on a finer mesh, with the empty bands raised by HSE06's shift. Tauc's line is fitted where α is 30,000 to 200,000 per cm, and no gap is given where it ends well below the cells' lowest transitions. The index is at 633 nm, from ε∞ in a finite field, with that spectrum's dispersion.", "check_against_measurements": {"summary": "Against measurements on dense films and bulk glasses of oxides and oxynitrides, this method's mean error, and its root-mean-square error in a change, were: density 1% low and 5% (45 cases); Young's modulus 18% low and 21% (29 cases); index 1% high and 3% (34 cases); dielectric constant κ 3% low and 37% (76 cases); Tauc gap 13% low and 23% (31 cases, and 1 with no value). Over amorphous materials of all sorts, they were 1% high and 2% for 50 bond lengths, and 1% high and 13% for 53 coordination numbers. No formation energy or thermal conductivity was compared.", "properties": {"density": {"bar": "met", "least_change_taken_as_resolved": "12%"}, "Young's modulus": {"bar": "missed, with an error in a change of 21% (23% among films), against a bar of 11% and 64% for predicting no change", "least_change_taken_as_resolved": "26%"}, "refractive index": {"bar": "missed, with an error in a change of 4.1% among films, against a bar of 3.5% and 19% for predicting no change", "least_change_taken_as_resolved": "7%"}, "dielectric constant κ": {"bar": "missed, with an error in a change of 37% (45% among films), against a bar of 15% and 90% for predicting no change", "least_change_taken_as_resolved": "57%"}, "Tauc gap": {"bar": "missed, with an error in a change of 23%, against a bar of 9% and 39% for predicting no change", "least_change_taken_as_resolved": "26%"}, "mean bond length": {"bar": "missed, with an error in a change of 2.7% among films, against a bar of 2% and 22% for predicting no change", "least_change_taken_as_resolved": "4%"}, "mean coordination number": {"bar": "missed, with an error in a change of 13% (15% among films), against a bar of 10% and 69% for predicting no change", "least_change_taken_as_resolved": "17%"}}}, "atoms_in_the_cell": {"Ge": 2, "O": 62, "Si": 20, "Y": 12}, "density_g_per_cm3": 3.702, "youngs_modulus_gpa": 96.354, "mean_coordination": 5.088, "mean_bond_length_angstrom": 1.994, "formation_energy_ev_per_atom": -3.226, "static_dielectric_constant": 9.299, "refractive_index": 1.714, "tauc_gap_ev": 6.444, "bulk_modulus_gpa": 76.142, "shear_modulus_gpa": 37.373, "electronic_dielectric_constant": 2.887, "hse06_gap_between_levels_at_gamma_ev": 5.749, "failures": [], "structure_from_the_learned_potential": {"cubic_cell_side_angstrom": 10.766, "positions_angstrom": {"Ge": [[9.853, 7.361, 9.473], [0.812, 0.243, 6.479]], "O": [[1.531, 3.151, 3.023], [6.275, 3.549, 0.308], [4.809, 9.262, 4.863], [2.014, 0.689, 7.741], [9.421, 10.745, 0.257], [3.477, 4.486, 2.009], [9.806, 8.234, 4.949], [4.977, 10.118, 2.445], [5.987, 2.051, 9.177], [7.912, 6.935, 7.194], [8.02, 4.17, 2.441], [2.739, 8.83, 3.062], [6.729, 6.051, 1.127], [5.797, 8.357, 0.397], [4.792, 1.548, 1.391], [0.27, 1.676, 9.509], [9.744, 1.002, 3.168], [4.731, 10.575, 8.544], [1.761, 9.861, 5.621], [8.311, 4.346, 10.454], [4.251, 3.862, 8.466], [4.942, 1.551, 4.1], [3.027, 8.577, 0.062], [5.906, 4.006, 3.88], [8.514, 2.057, 9.508], [1.183, 10.07, 9.753], [6.609, 10.615, 10.227], [8.518, 9.421, 2.774], [7.098, 0.868, 2.676], [5.589, 5.613, 6.996], [1.885, 3.584, 7.132], [9.914, 5.809, 8.719], [0.717, 6.934, 6.571], [7.207, 0.273, 7.552], [9.988, 3.498, 7.323], [2.452, 8.414, 8.167], [9.305, 7.328, 0.424], [9.978, 10.651, 7.038], [5.458, 3.027, 6.258], [0.813, 7.453, 9.894], [8.118, 0.076, 5.04], [2.062, 4.025, 9.788], [4.286, 6.025, 0.096], [3.185, 7.466, 5.928], [8.867, 8.678, 8.973], [9.019, 6.838, 2.869], [0.413, 1.817, 5.706], [2.725, 5.886, 8.048], [8.351, 2.975, 4.703], [7.038, 3.963, 8.235], [7.312, 8.156, 4.675], [2.902, 1.273, 10.245], [7.715, 5.506, 4.918], [2.15, 5.859, 3.654], [3.478, 3.784, 4.656], [0.679, 7.539, 2.165], [10.016, 2.57, 0.821], [0.127, 4.376, 5.124], [5.73, 8.168, 7.154], [4.803, 7.421, 3.013], [6.384, 6.578, 9.36], [10.555, 5.178, 1.306]], "Si": [[2.564, 4.307, 3.359], [2.672, 4.324, 8.334], [1.883, 8.631, 9.722], [7.374, 4.602, 0.999], [7.234, 3.112, 9.677], [5.577, 4.045, 7.516], [4.893, 3.05, 4.715], [1.653, 0.807, 9.354], [5.683, 6.788, 0.069], [10.176, 6.69, 1.704], [6.426, 6.86, 7.799], [6.197, 0.476, 8.794], [2.199, 7.091, 7.151], [8.412, 0.218, 3.452], [9.702, 1.418, 10.511], [0.503, 3.347, 6.297], [5.481, 0.916, 2.689], [4.301, 8.942, 3.379], [7.521, 4.185, 4.051], [8.656, 8.114, 3.807]], "Y": [[2.928, 6.808, 1.711], [3.957, 3.294, 0.262], [3.853, 9.59, 6.754], [10.223, 3.057, 2.993], [7.984, 9.226, 0.371], [8.228, 9.172, 6.654], [8.652, 1.687, 6.527], [1.265, 7.861, 4.411], [10.58, 4.145, 10.103], [4.462, 10.292, 0.126], [9.546, 5.678, 6.454], [5.606, 6.943, 5.007]]}}, "structure_relaxed_by_dft": {"cubic_cell_side_angstrom": 10.745, "positions_angstrom": {"Ge": [[9.819, 7.345, 9.448], [0.814, 0.248, 6.456]], "O": [[1.543, 3.128, 3.034], [6.269, 3.537, 0.318], [4.799, 9.256, 4.849], [2.024, 0.707, 7.714], [9.416, 10.704, 0.256], [3.475, 4.481, 2.018], [9.786, 8.232, 4.937], [5.001, 10.097, 2.434], [5.968, 2.053, 9.168], [7.891, 6.927, 7.179], [8.017, 4.167, 2.443], [2.748, 8.818, 3.031], [6.717, 6.046, 1.132], [5.766, 8.342, 0.389], [4.779, 1.555, 1.396], [0.274, 1.677, 9.493], [9.747, 0.977, 3.171], [4.714, 10.553, 8.538], [1.766, 9.838, 5.605], [8.296, 4.345, 10.43], [4.248, 3.843, 8.452], [4.921, 1.54, 4.099], [3.021, 8.551, 0.054], [5.896, 3.991, 3.87], [8.501, 2.044, 9.489], [1.192, 10.056, 9.717], [6.595, 10.606, 10.223], [8.477, 9.405, 2.773], [7.097, 0.893, 2.67], [5.575, 5.593, 6.984], [1.888, 3.582, 7.113], [9.893, 5.793, 8.689], [0.723, 6.927, 6.549], [7.186, 0.273, 7.544], [9.978, 3.487, 7.314], [2.448, 8.398, 8.137], [9.275, 7.309, 0.42], [9.96, 10.644, 7.036], [5.451, 2.994, 6.251], [0.801, 7.439, 9.871], [8.09, 0.084, 5.041], [2.054, 4.016, 9.774], [4.271, 5.993, 0.09], [3.203, 7.439, 5.899], [8.831, 8.67, 8.953], [8.999, 6.82, 2.863], [0.428, 1.818, 5.676], [2.735, 5.878, 8.036], [8.331, 2.962, 4.708], [7.044, 3.936, 8.204], [7.283, 8.135, 4.673], [2.907, 1.279, 10.223], [7.7, 5.499, 4.916], [2.133, 5.855, 3.649], [3.474, 3.794, 4.67], [0.675, 7.536, 2.154], [9.981, 2.562, 0.825], [0.118, 4.371, 5.101], [5.703, 8.157, 7.159], [4.801, 7.399, 3.005], [6.378, 6.546, 9.348], [10.551, 5.169, 1.29]], "Si": [[2.558, 4.305, 3.366], [2.673, 4.315, 8.321], [1.879, 8.61, 9.691], [7.365, 4.597, 1.003], [7.226, 3.107, 9.664], [5.572, 4.024, 7.502], [4.881, 3.042, 4.711], [1.661, 0.814, 9.324], [5.664, 6.77, 0.07], [10.155, 6.676, 1.696], [6.409, 6.847, 7.79], [6.179, 0.478, 8.787], [2.212, 7.073, 7.123], [8.397, 0.222, 3.456], [9.687, 1.403, 10.494], [0.508, 3.342, 6.276], [5.478, 0.921, 2.687], [4.307, 8.927, 3.362], [7.511, 4.177, 4.049], [8.626, 8.094, 3.803]], "Y": [[2.91, 6.798, 1.702], [3.947, 3.293, 0.268], [3.854, 9.59, 6.739], [10.218, 3.029, 2.994], [7.953, 9.211, 0.39], [8.208, 9.165, 6.644], [8.627, 1.699, 6.545], [1.259, 7.878, 4.391], [10.559, 4.129, 10.064], [4.437, 10.28, 0.134], [9.528, 5.675, 6.429], [5.571, 6.929, 5.007]]}}, "run_times": ["melt and quench on the learned potential PET-MAD-S 1.6 (with VASP's single points, to correct its pressure), 6 runs (96 to 99 atoms): 5,118 to 7,444 s each on 4 vCPUs (AMD EPYC, Intel Xeon).", "r²SCAN+rVV10 relaxation in VASP, 6 runs (96 to 99 atoms): 394 to 1,539 s each on 16 vCPUs (AMD EPYC, Intel Xeon).", "r²SCAN response to a field in VASP, 4 runs (96 to 99 atoms): 1,271 to 2,756 s each on 16 vCPUs (AMD EPYC).", "r²SCAN+rVV10 force constants in VASP, 4 runs (96 to 99 atoms): 639 to 1,496 s each on 16 vCPUs (AMD EPYC, Intel Xeon).", "r²SCAN+rVV10 elastic constants in VASP, 6 runs (96 to 99 atoms): 1,523 to 2,320 s each on 16 vCPUs (AMD EPYC, Intel Xeon).", "HSE06 levels in VASP, 4 runs (96 to 99 atoms): 137 to 245 s each on 16 vCPUs (AMD EPYC, Intel Xeon).", "r²SCAN optical spectrum in VASP, 4 runs (96 to 99 atoms): 678 to 1,116 s each on 16 vCPUs (AMD EPYC)."]}